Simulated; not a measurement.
{"formula": "V2MoCr2", "space_group": "R-3m", "property": "magnetic ground state among collinear orders", "method": {"name": "r²SCAN", "program": "dft", "known_error": "On metals of V to Ni other than oxides and halides in our tests, it told rightly whether a magnet has a net moment or is an antiferromagnet in 82 of 96, made strong magnets' net moments 14% too large on average, and gave moments to 13 of 22 that have no magnetic order. Its competing phases and elements may have used any of our builds. Put on one zero, their energies agreed within 0.13 meV per atom in nine of ten, but about one magnetic run in fifty ended in another state."}, "notes": ["The moments are spins alone, and a site's is that within a sphere whose radius is about 0.4 of its atom's shortest bond.", "r²SCAN puts the magnetic metals Cr, Fe and Co too low in energy beside many of their compounds, so one that has been made can seem unstable, most of all where that element is among its competing phases.", "Plain r²SCAN's moments in the antiferromagnetic metals that we tested were about right where the measured ones are large, but 1 to 2 μB too high where those are about 2 μB or less. Plain r²SCAN also gives moments, small or large, to many metals that have no magnetic order."], "caution": "Some of these results are doubtful; see the notes after them.", "values": {"magnetic_order": "antiferromagnetic", "kind_of_order_is_decided_in_this_method": false, "net_moment_μB_per_formula_unit": 0.0, "site_moments_μB": {"V": [0.38, -0.38], "Mo": [0.18, -0.18], "Cr": [0.52, -0.52]}, "list_of_orders": [{"order": "spins opposed in all of the Cr–Cr pairs at 2.46 Å (0.1 μB on Mo and 0.4 μB on Cr)", "energy_meV_per_magnetic_atom": -0.1}, {"order": "no moments", "energy_meV_per_magnetic_atom": 0}]}, "structure": {"cell": {"a": 4.197, "c": 12.72}, "sites": [["V", "6c", 0, 0, 0.2027], ["Mo", "3a", 0, 0, 0], ["Cr", "6c", 0, 0, 0.4031]], "relaxed_in": "r²SCAN", "starting_structure": "a calculated one from the Alexandria database"}, "ground_state": {"method": "r²SCAN", "program": "dft", "energy_above_hull_meV_per_atom": 103}, "notes_on_the_results": {"notes": ["By their coarse meshes of k-points, the list's energies can be several meV off.", "The magnetic order is undecided, since the lowest states are too close to rank with confidence. The values are for one of them. Spins are opposed in all of the Cr–Cr pairs at 2.47 Å and in all of the Cr–V pairs at 2.55 Å. DFT often gives a metal weak moments that the real one lacks, so this one's may not be real.", "This is the lowest state found from 15 collinear starts. The list's distances and energies, per V or Cr atom, are from rougher runs with fewer k-points, on the structure relaxed from parallel spins. The order that ends lowest has all of Cr–Cr at 2.46 Å and all of Cr–Mo at 2.58 Å opposed. With the two compared states relaxed and with the full k-points, this state lies 0.2 meV per V or Cr atom below the state without moments."]}}